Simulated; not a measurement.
{"formula": "CuC2N3", "space_group": "Cmcm", "property": "doping limits", "method": {"name": "r²SCAN+rVV10 supercells of the charged native defects, at one k-point, corrected for their size, and set against HSE06's band edges", "program": "VASP 6.6.1, with our DFT code for the band edges and the permittivity, and pydefect 0.10.1 for the correction", "known_error": "Where two crystals' limits differed by 0.75 eV or more, the one with the lower value had reached the higher measured carrier density in 26 of 26 p-type pairs, mostly against three oxides, and 36 of 47 n-type ones, and in wide gaps the limits can be too hopeful by 0.7 eV or more."}, "notes": ["A limit is the Fermi level at which the first of these native defects costs nothing, and says nothing of whether a dopant dissolves or is shallow.", "The remaining notes are on the crystal's structure and ground state.", "The gap in r²SCAN+rVV10 is typically 20 to 30% too narrow, by our tests."], "values": {"host_band_gap_eV": 3.4, "p_type_limit_above_valence_band_eV": 0.46, "n_type_limit_below_conduction_band_eV": 0.57, "growth_for_these_limits": "the only one that competing phases leave"}, "structure": {"cell": {"a": 3.37, "b": 5.791, "c": 15.611}, "sites": [["Cu", "4a", 0, 0, 0], ["C", "8f", 0, 0.1842, 0.1767], ["N", "4c", 0, 0.2846, 0.25], ["N", "8f", 0, 0.1197, 0.1059]], "relaxed_in": "r²SCAN+rVV10", "starting_structure": "a calculated one from the Materials Cloud three-dimensional crystals database, as copied in the data set Massive Atomic Diversity"}, "ground_state": {"method": "r²SCAN+rVV10", "program": "our DFT code", "energy_above_hull_meV_per_atom": 346, "magnetic_order": "none"}, "notes_on_the_results": {"notes": ["The limits are from vacancies of Cu, C and N; the vacancy of a whole C₂N₃ ion; interstitial Cu, C and N; the antisites N on Cu, N on C, Cu on N and C on N. Net charges are in brackets, with any spin. With its electrons paired, each is taken at its usual charges, or, if it has none, at growing charges of both signs, up to one that is too great for it, and beyond 4 only as far as its ions' full charges lead. Unpaired electrons are tried where one of those states has a level for them. A listed state needn't be the defect's stable one anywhere in the gap, and at a high charge may include carriers that the host traps beside it. No molecular ion was calculated as an interstitial. The supercell has 108 atoms, and its images lie 10.1 Å apart. There, at one mean-value k-point, away from Γ, VASP relaxed 68 defect structures with PBEsol, and then, with r²SCAN+rVV10, each defect's best at each charge that it held. A relaxation stops, often at its first step in the second functional, once it is predicted to gain under 4 meV more in the first or 8 meV in the second, and that gain is counted. One that runs out of steps may have up to 50 meV left. The size correction (after Kumagai and Oba) uses a static permittivity of 4.1 to 8.4 by axis.", "Aligned by the mean electrostatic potential, HSE06's valence-band top lies 0.74 eV below r²SCAN+rVV10's, and its conduction-band bottom 0.36 eV above r²SCAN+rVV10's, whose gap is 2.30 eV with the supercell's settings. HSE06 can make a gap this wide too narrow, and both limits too hopeful. In our tests the limits were up to 0.7 eV too hopeful in main-group oxides and nitrides, and the gaps fell shortest in salts, while those of titanates and a tantalate were about right. The chemical potentials are bounded by the crystal's competing phases, calculated in our DFT code with r²SCAN+rVV10 at 0 K, and by N₂ at 1000 K and 1 bar, with free energies from CODATA and the NIST-JANAF tables. Any lower form of its own formula is ignored. These energies put the crystal 322 meV per atom above its competing phases of other formulas, so it is taken as level with them, which narrows the chemical potentials' range or fixes them. No growth is in equilibrium with so unstable a crystal. Its own atoms' chemical potentials are on average 0.32 eV higher than those that are used, and one element's may be many times that, which could shift a limit either way.", "p-type limit: 0.46 eV, counted from the valence-band top into the gap. With the Fermi level there, the C₂N₃ vacancy (+) and interstitial Cu (+) cost nothing. This is with chemical potentials, counted from the elements at 0 K, of 0.00 eV for Cu, 0.00 eV for C and 0.00 eV for N, in equilibrium with elemental C and elemental Cu. By these energies the crystal can't form from N₂ at 1000 K and 1 bar (−1.03 eV for N).", "In that growth, with the Fermi level at the valence-band top, the formation energies, in the order in which the donors would pin it, are −0.46 eV for the C₂N₃ vacancy (+), −0.46 eV for interstitial Cu (+), −0.45 eV for interstitial Cu (2+, spin 1/2), 0.52 eV for the N vacancy (+), 1.23 eV for Cu on N (2+), 1.03 eV for N on C (+), 2.04 eV for interstitial N (+), 4.46 eV for N on Cu (2+, spin 1), 2.47 eV for Cu on N (+, spin 1/2) and 2.92 eV for N on Cu (+, spin 1/2). Where a defect costs more at a greater charge, by these energies it never takes that charge with the Fermi level in the gap. For interstitial C (4+) there is only a rough estimate from PBEsol, by which it would pin the Fermi level later. Around the C₂N₃ vacancy (+), one Cu atom nearby moves 1.4 Å.", "n-type limit: 0.57 eV, counted from the conduction-band bottom into the gap. With the Fermi level there, the Cu vacancy (−) costs nothing. This is in the same growth.", "In that growth, with the Fermi level at the conduction-band bottom, the formation energies, in the order in which the acceptors would pin it, are −0.57 eV for the Cu vacancy (−), 0.53 eV for C on N (−), 1.57 eV for N on Cu (2−), 3.68 eV for Cu on N (4−), 1.03 eV for interstitial N (−), 1.38 eV for the N vacancy (−) and 2.09 eV for N on Cu (−, spin 1/2). For the N vacancy (3−), the C vacancy (4−), interstitial N (3−), Cu on N (2−) and Cu on N (3−) there is only a rough estimate from PBEsol, by which each would pin the Fermi level later. Around the Cu vacancy (−), its 2 nearest N (at first 1.79 Å away) move about 0.05 Å outwards.", "The N vacancy (3+), the N vacancy (2+), interstitial N (3+), interstitial N (2+), N on Cu (4+), N on Cu (3+), Cu on N (4+) and Cu on N (3+) are left out, since each doesn't hold that charge here, and takes electrons from the valence band or from distant atoms. N on Cu (4−) is left out, since it doesn't hold that charge here, and gives electrons to the conduction band or to distant atoms. Whether a defect holds a charge was tested only in PBEsol or r²SCAN, so a state that is left out might be held with the Fermi level between r²SCAN's band edge and HSE06's. The p-type limit lies beyond r²SCAN's own band edge, so such a state could pin the Fermi level sooner. One of the runs for Cu on N (4+) gave no usable energy, so a cheaper form may have been missed. A hole or an electron in a wide orbital that is made of a band's own states is taken to move with that band's edge from r²SCAN to HSE06. The formation energies above include that change, which is 1.49 eV for N on Cu (2+, spin 1)."]}, "run_times": {"this_property": ["Our DFT code, r²SCAN single point, 2 runs (12 atoms): 7 s (288 k-points) and 9 s (60 k-points) on 4 vCPUs.", "Our DFT code, r²SCAN single point with band energies, 3 runs (12 atoms): from 5 s (60 k-points, bands at 12 k-points) to 13 s (60 k-points, bands at 106 k-points) on 4 vCPUs (Intel Xeon 6975P-C), summing to 28 s.", "Our DFT code, HSE06 single point with band energies (12 atoms, 60 k-points, bands at 2 k-points): 10 min on 16 vCPUs (AMD EPYC).", "Our DFT code, r²SCAN DFPT Γ-point phonons, permittivity and Born charges with their ground state (12 atoms, 128 k-points, further k-points of its own for the field's response): 2.3 min on 4 vCPUs (Intel Xeon Platinum 8488C).", "pydefect, finite-size charge corrections, 87 runs: 2 to 4 s each on 4 vCPUs, summing to 3.7 min.", "Its runs, timed or not, include those on the perfect crystal, and any on an element, but not those behind its hull of competing phases."]}}